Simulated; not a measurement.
{"formula": "Ag5Cu3(PO4)4", "space_group": "C2/c", "property": "relaxed structure and formation energy", "method": {"name": "r²SCAN", "program": "dft", "known_error": "On oxides and halides in our tests, it missed measured formation enthalpies by 0.07 eV per atom and volumes by 1% on average. Its competing phases and elements may have used any of our builds. Put on one zero, their energies agreed within 0.13 meV per atom in nine of ten, but about one magnetic run in fifty ended in another state."}, "notes": ["The hull is built from a list of measured and predicted phases of these elements, in the same method. Most of those were relaxed by a learned potential and then loosely by DFT, which in a few left the potential's cell as it was.", "In our tests the cohesive energies of 22 transition metals missed by 0.4 eV per atom on average, and a compound carries its elements' errors in proportion.", "A label such as Ag1 counts that element's sites, in the structure's order.", "The formation energy is relative to fcc Ag, fcc Cu, black P (measured enthalpies usually start from red P or else from white P, which lies higher) and O₂ molecules.", "Our list of phases has no other structure of this formula, so none was compared.", "r²SCAN binds monovalent Cu in oxides too weakly against divalent Cu and the metal, by about 0.1 eV for each Cu atom in our test against measurement. So it makes Cu₂O unstable against CuO and Cu, though the real one is stable.", "Its gap is called direct or indirect in the zone of the magnetic cell, which is twice as large as the crystal's primitive cell and folds its bands.", "r²SCAN can choose the wrong magnetic order, or give one to a crystal that really has none."], "caution": "Some of these results are doubtful; see the notes after them.", "structure": {"cell": {"a": 18.476, "b": 5.012, "c": 16.416, "beta": 115.24}, "sites": [["Ag", "4e", 0, 0.1724, 0.25], ["Ag", "8f", 0.1308, 0.2204, 0.1207], ["Ag", "8f", 0.1762, 0.2362, 0.7439], ["Cu", "4c", 0.25, 0.25, 0], ["Cu", "8f", 0.1014, 0.2354, 0.4688], ["P", "8f", 0.0108, 0.3043, 0.6053], ["P", "8f", 0.22, 0.2455, 0.3787], ["O", "8f", 0.0018, 0.3894, 0.1184], ["O", "8f", 0.0465, 0.1682, 0.6989], ["O", "8f", 0.0695, 0.1876, 0.9573], ["O", "8f", 0.0775, 0.2753, 0.5714], ["O", "8f", 0.1381, 0.2957, 0.3775], ["O", "8f", 0.2141, 0.31, 0.2845], ["O", "8f", 0.2153, 0.0726, 0.5489], ["O", "8f", 0.2484, 0.0488, 0.9006]], "relaxed_in": "r²SCAN", "before_relaxation": {"source": "a calculated one from the Materials Project", "space_group": "C2/c", "cell": {"a": 17.871, "b": 5.165, "c": 17.005, "beta": 114.92}, "sites": [["Ag", "4e", 0, 0.2273, 0.25], ["Ag", "8f", 0.1349, 0.2204, 0.1221], ["Ag", "8f", 0.1764, 0.2451, 0.7496], ["Cu", "4c", 0.25, 0.25, 0], ["Cu", "8f", 0.1017, 0.2235, 0.4755], ["P", "8f", 0.0079, 0.3116, 0.6023], ["P", "8f", 0.2172, 0.2336, 0.3791], ["O", "8f", 0.0043, 0.3814, 0.095], ["O", "8f", 0.0393, 0.2325, 0.6983], ["O", "8f", 0.077, 0.2037, 0.956], ["O", "8f", 0.0802, 0.2207, 0.5772], ["O", "8f", 0.1302, 0.2704, 0.377], ["O", "8f", 0.2124, 0.2993, 0.2883], ["O", "8f", 0.2192, 0.0806, 0.55], ["O", "8f", 0.2491, 0.0514, 0.9019]]}}, "values": {"formation_energy_eV_per_atom": -1.444, "energy_above_hull_meV_per_atom": 17, "cohesive_energy_eV_per_atom": 4.48, "band_gap_eV": 0.1, "gap_is_direct": false, "least_direct_gap_eV": 0.19, "density_g_per_cm3": 5.36, "volume_Å3_per_atom": 12.28, "magnetic_order": "antiferromagnetic", "kind_of_order_is_decided_in_this_method": true, "net_moment_μB_per_formula_unit": 0.0, "dimensions_of_bonding": 3, "is_polar": false, "nearest_neighbours_Å": {"P–O": 1.52, "Cu–O": 1.91, "Ag–O": 2.21}, "neighbours": {"Ag1": "6 O (2 at 2.23, 2 at 2.43 and 2 at 2.59 Å)", "Ag2": "7 O at 2.43 to 2.75 Å and 1 Ag at 2.93 Å [1 more O at 3.09 Å]", "Ag3": "6 O at 2.21 to 2.83 Å and 1 Ag at 2.93 Å", "Cu1": "4 O (2 at 1.91 and 2 at 2.03 Å) [CuO₄ square]", "Cu2": "5 O at 1.91 to 2.19 Å [distorted CuO₅ square pyramid]", "P1 and P2": "4 O at 1.52 to 1.57 Å", "O1 and O8": "1 P at 1.56 to 1.57 Å, 1 Cu at 1.91 to 1.99 Å (P–O–Cu 114 to 125°) and 2 Ag at 2.43 to 2.67 Å", "O2": "1 P at 1.55 Å and 2 Ag at 2.21 and 2.23 Å", "O3": "1 P at 1.52 Å, 1 Cu at 2.19 Å and 1 Ag at 2.43 Å", "O4": "1 P at 1.56 Å, 1 Cu at 1.93 Å (P–O–Cu 146°) and 3 Ag (1 at 2.64, 1 at 2.67 and 1 at 2.71 Å)", "O5": "1 P at 1.53 Å, 1 Cu at 1.91 Å (P–O–Cu 130°) and 1 Ag at 2.59 Å", "O6": "1 P at 1.54 Å and 4 Ag (3 at 2.28 to 2.51 and 1 at 2.83 Å)", "O7": "1 P at 1.57 Å, 2 Cu at 2.03 and 2.11 Å and 1 Ag at 2.75 Å"}, "shortest_distances_of_other_pairs_Å": {"Ag–P": 2.95, "Ag–Cu": 3.25, "Cu–Cu": 3.54}, "lowest_mixture_of_other_formulas": [{"formula": "Cu3(PO4)2", "space_group": "P-1", "share_of_atoms": 0.387, "formation_energy_eV_per_atom": -1.667, "structure_is_from": "the Materials Project"}, {"formula": "Ag3PO4", "space_group": "C2/c", "share_of_atoms": 0.381, "formation_energy_eV_per_atom": -1.234, "structure_is_by_analogy": true}, {"formula": "Ag2CuP2O7", "space_group": "C2/c", "share_of_atoms": 0.214, "formation_energy_eV_per_atom": -1.611, "structure_is_from": "the Materials Project"}, {"formula": "O2", "space_group": "C2/m", "share_of_atoms": 0.018, "formation_energy_eV_per_atom": -0.028, "structure_is_from": "the Materials Project"}], "energy_above_that_mixture_meV_per_atom": 17}, "notes_on_the_results": {"notes": ["DFT reaches this structure both by itself and after a learned potential has taken the relaxation's first steps. No distortion of lower symmetry was looked for, except any that an order of spins or orbitals brings, so the crystal may be unstable against one.", "The crystal's relaxation moved far from the starting structure.", "Through its 6 O, Ag1 shares edges with 2 Cu, and corners with 4 Ag (Ag–O–Ag 102 to 122°) and 6 P. Through its 7 O, Ag2 shares a face with 1 Cu, edges with 3 Ag, 1 Cu and 1 P, and corners with 3 Ag, 2 Cu and 5 P. Through its 6 O, Ag3 shares edges with 5 Ag and 2 P, and corners with 3 Ag (Ag–O–Ag 122 to 147°), 2 Cu and 2 P. Through its 4 O, Cu1 shares edges with 2 Ag, and corners with 2 Ag, 2 Cu (Cu–O–Cu 117°) and 4 P. Through its 5 O, Cu2 shares a face with 1 Ag, an edge with 1 Ag, and corners with 3 Ag, 1 Cu (Cu–O–Cu 117°) and 5 P. Through its 4 O, P1 shares edges with 2 Ag, and corners with 4 Ag and 3 Cu. Through its 4 O, P2 shares an edge with 1 Ag, and corners with 6 Ag and 4 Cu.", "The Ag₃PO₄ in the mixture lies 12 meV per atom below a measured form, which is in space group P-43n (COD 1007043).", "Without a U, the gap in r²SCAN of a compound with moments on an open d shell can be several times too narrow.", "The relaxed crystal is itself among the listed phases, one from the Materials Project, and the Materials Project or the COD lists a sample in its space group. That sample probably holds hydrogen, which this structure lacks."]}, "run_times": {"relaxation_and_ground_state": ["The learned potential PET-MAD, first guess at the structure, which DFT may not use (56 atoms): 15 s on 4 vCPUs (Intel Xeon).", "r²SCAN single point, 47 runs: from 14 s (56 atoms, 36 k-points, spin-polarised, light settings) to 8.2 min (112 atoms, 90 k-points, spin-polarised) on 16 vCPUs, summing to 62 min.", "r²SCAN relaxation, 3 runs (spin-polarised): from 73 s (56 atoms, 36 k-points, 6 steps) to 5.7 min (112 atoms, 40 k-points, 12 steps) on 16 vCPUs, summing to 12 min.", "r²SCAN single point with band energies, 2 runs (112 atoms, 90 k-points, spin-polarised): 3.7 min (bands at 51 k-points) and 5.8 min (bands at 44 k-points) on 16 vCPUs.", "Together these used 22 vCPU-hours."]}}